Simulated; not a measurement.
{"formula": "Ir6InB5", "space_group": "C2/m", "property": "electric field gradients and quadrupole couplings", "method": {"name": "r²SCAN", "program": "dft", "known_error": "These runs use's own PAW data, which differ from the ground state's."}, "notes": ["The gradients are for atoms at rest. Vzz is the tensor's principal value of largest size. A coupling is the size of eQVzz/h, for the isotope's tabulated quadrupole moment Q (Stone, IAEA, INDC(NDS)-0833, 2021). A site's number counts its element's sites in the structure's order.", "Spin–orbit coupling is left out, which can move the gradients at and beside Ir and In. In our tests it moved some heavy elements' by next to nothing, and Bi's in Bi₂Se₃ by over half."], "caution": "Some of these results are doubtful; see the notes after them.", "structure": {"cell": {"a": 6.482, "b": 8.652, "c": 6.162, "beta": 118.88}, "sites": [["Ir", "4i", 0.3327, 0, 0.7344], ["Ir", "8j", 0.1389, 0.2843, 0.7516], ["In", "2a", 0, 0, 0], ["B", "2d", 0, 0.5, 0.5], ["B", "4g", 0, 0.3057, 0], ["B", "4h", 0, 0.104, 0.5]], "relaxed_in": "r²SCAN", "starting_structure": "a calculated one from the Alexandria database"}, "values": {"sites": {"Ir1": {"Vzz_1e21_V_per_m2": 20.2, "asymmetry": 0.21, "Vzz_axis": "at 87° to its shortest bond (to B)", "isotope": "191Ir", "quadrupole_coupling_size_MHz": 398, "highest_NQR_line_MHz": 200}, "Ir2": {"Vzz_1e21_V_per_m2": -22.8, "asymmetry": 0.99, "isotope": "191Ir", "quadrupole_coupling_size_MHz": 450, "highest_NQR_line_MHz": 259}, "In": {"Vzz_1e21_V_per_m2": 19.4, "asymmetry": 0.21, "isotope": "115In", "quadrupole_coupling_size_MHz": 362, "highest_NQR_line_MHz": 60.2}, "B1": {"Vzz_1e21_V_per_m2": 1.07, "asymmetry": 0.22, "isotope": "11B", "quadrupole_coupling_size_MHz": 1.05, "highest_NQR_line_MHz": 0.529}, "B2": {"Vzz_1e21_V_per_m2": 0.85, "asymmetry": 0.6, "isotope": "11B", "quadrupole_coupling_size_MHz": 0.83, "highest_NQR_line_MHz": 0.439}, "B3": {"Vzz_1e21_V_per_m2": 1.6, "asymmetry": 0.35, "isotope": "11B", "quadrupole_coupling_size_MHz": 1.57, "highest_NQR_line_MHz": 0.799}}}, "ground_state": {"method": "r²SCAN", "program": "dft", "energy_above_hull_meV_per_atom": 82, "magnetic_order": "none"}, "notes_on_the_results": {"notes": ["By Löwdin's projections in the DFT code, Ir1's d orbitals hold 7.82 electrons, and dxy + dx²−y² − (dxz + dyz)/2 − dz² is −0.21, with z along the axis of Vzz; Ir2's d orbitals hold 7.90 electrons, and dxy + dx²−y² − (dxz + dyz)/2 − dz² is +0.07, with z along the axis of Vzz. These counts move charge from anions to cations, so they compare only between sites with like neighbours, and to about 0.03 electron. A positive imbalance makes Vzz more positive, but uneven p orbitals, which aren't counted, often outweigh it.", "The gradient at Ir1 and Ir2 is less sure than the known error says.", "At In, B1, B2 and B3, a coarser mesh of k-points may change the gradient by up to a quarter, or by 0.04 × 10²¹ V/m² where it is small.", "Where the asymmetry is near 1, Vzz's sign and axis say little."]}, "run_times": {"this_property": ["r²SCAN single point with electric field gradients (12 atoms, 1,200 k-points): 76 s on 4 vCPUs (Intel Xeon).", "r²SCAN single point with electric field gradients on a coarser k-mesh as a check (12 atoms, 648 k-points): 18 s on 4 vCPUs (AMD EPYC).", "r²SCAN single point (12 atoms, 648 k-points): 14 s on 16 vCPUs (AMD EPYC).", "Together these used 10 vCPU-minutes."]}}